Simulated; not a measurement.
{"formula": "GaAl3N4", "space_group": "Pm", "property": "point defect", "of": {"defect": "O on N's site", "site": ["N", "1a", 0.8761, 0, 0.3403]}, "method": {"name": "HSE06 supercell at one k-point, with the atoms held where r²SCAN left them after a search in PBEsol, and corrected for its size", "program": "VASP 6.6.1, with our DFT code for the band gap and the permittivities, and pydefect 0.10.1 for the correction", "known_error": "Twenty donors' levels were 0.13 eV from measured ones on average, but the eight deeper than 0.1 eV were 0.3 off and the worst 1.2."}, "notes": ["Only the nearest neighbours are listed, so longer bonds may be left out.", "The remaining notes are on the crystal's structure and ground state.", "The gap in r²SCAN is typically 20 to 30% too narrow, by our tests."], "caution": "Some of these results are doubtful; see the notes after them.", "values": {"host_band_gap_eV": 4.93, "stable_charges": null, "transition_levels": [{"charges": "+1/-1", "above_valence_band_eV": null, "below_conduction_band_eV": null}]}, "structure": {"cell": {"a": 5.038, "b": 3.125, "c": 5.411, "beta": 90.04}, "sites": [["Ga", "1a", 0, 0, 0], ["Al", "1a", 0.4985, 0, 0.3346], ["Al", "1b", 0.4988, 0.5, 0.8313], ["Al", "1b", 0.9992, 0.5, 0.4989], ["N", "1a", 0.3888, 0, 0.9999], ["N", "1a", 0.8761, 0, 0.3403], ["N", "1b", 0.3768, 0.5, 0.4991], ["N", "1b", 0.8741, 0.5, 0.8255]], "relaxed_in": "r²SCAN", "starting_structure": "a calculated one from the Materials Project"}, "ground_state": {"method": "r²SCAN", "program": "our DFT code", "energy_above_hull_meV_per_atom": 4, "magnetic_order": "none"}, "notes_on_the_results": {"notes": ["Charges from +1 to −1 were calculated, in a supercell of 64 atoms whose images lie 9.7 Å apart. There, at one mean-value k-point, away from Γ, VASP relaxed eleven defect structures with PBEsol, and then, with r²SCAN, the best at each charge that the defect held. A relaxation stops, often at its first step in the second functional, once it is predicted to gain under 4 meV more in the first or 8 meV in the second, and that gain is counted. One that runs out of steps may have up to 50 meV left. The size correction (after Kumagai and Oba) uses a static permittivity of 8.1 to 9.4 by axis. Of three sites it is on the one that is lowest at a charge of +1, by 0.02 and 0.02 eV in PBEsol. Its other charges were started only there, and on another site its levels may differ. Of the four sites that N has, only three were calculated.", "VASP then ran HSE06 on four of the defect's structures and on the perfect cell, with the atoms held. Those are the states that were stable in r²SCAN or might become so, and the hybrid hasn't tested any other charge. The valence-band top is the perfect cell's highest level, moved by r²SCAN's step from its k-point to the true top, and the gap of 4.9 eV is HSE06's by our DFT code.", "As the Fermi level rises through the gap, the defect's charge seems to go from +1 to −1. (+1/−1) isn't settled: at a charge of 0, the study in r²SCAN, with self-interaction taken out, traps its electron, and the hybrid binds it less than that study does, and by under 0.6 eV if at all, on a structure from that study. Whatever that state's energy, the charges +1 and −1 cross 4.36 eV above the valence-band top and 0.57 eV below the conduction-band bottom, so the donor level is at least that deep. The charge of −1 may not be stable at all, since the state at a charge of 0 may lie lower.", "Counting from the valence-band top, the study from r²SCAN's energies, in the same gap, has (+1/0) at 4.00 eV; (0/−1) unsettled at 4.77 eV. That study's energy at a charge of 0 isn't plain r²SCAN's, whose self-interaction tends to spread a carrier. The trapped electron's energy is taken from its orbital, as calculated in the same structure without that carrier. Not all of that study's levels are settled.", "At a charge of +1, it has 3 Al at 1.93 to 1.96 Å and 1 Ga at 2.05 Å, where N had 3 Al at 1.89 Å and 1 Ga at 1.94 Å. At a charge of −1, it has 3 Al at 1.77 to 1.83 Å, where N had 3 Al at 1.89 Å and 1 Ga at 1.94 Å (of which 1 Ga is now 2.73 Å away), and lies 0.9 Å off the site.", "With self-interaction taken out, the study in r²SCAN traps an electron 0.93 eV from the conduction-band bottom, at a charge of 0. Methods can differ by half an eV or more on such a carrier, even on one structure.", "These further numbers aren't settled. A state at a charge of 0 isn't counted, since a carrier is bound less than in r²SCAN with its self-interaction taken out. If it is counted, then by HSE06's own states, at +1, 0 and −1, the metastable (+1/0) lies 0.44 eV below the conduction-band bottom.", "HSE06 often makes so wide a gap too narrow, by a few tenths of an eV or, in the widest, by over 2 eV, so levels may lie further from one edge or both than is given, and one just inside the true gap may be missed.", "Another form of this crystal is 3 meV per atom lower, so this one may be unstable to a distortion that this supercell can't hold."]}, "run_times": {"this_property": ["Our DFT code, r²SCAN single point (8 atoms, 108 k-points): 5 s on 4 vCPUs (AMD EPYC 9R45).", "Our DFT code, HSE06 single point with band energies (8 atoms, 72 k-points, bands at 2 k-points): 32 s on 16 vCPUs (Intel Xeon).", "Our DFT code, r²SCAN single point with band energies (8 atoms, 216 k-points, bands at 4 k-points): 9 s on 4 vCPUs (Intel Xeon Platinum 8375C).", "Our DFT code, r²SCAN DFPT Γ-point phonons, permittivity and Born charges with their ground state (8 atoms, 108 k-points, further k-points of its own for the field's response): 11 s on 16 vCPUs (Intel Xeon).", "pydefect, finite-size charge corrections, 17 runs: 2 to 3 s each on 4 vCPUs, summing to 35 s.", "Its runs, timed or not, include those on the perfect crystal, and the semilocal search for the defect's structures."]}}